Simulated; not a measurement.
{"formula": "NiPt2", "space_group": "Cmcm", "property": "magnetic ground state among collinear orders", "method": {"name": "r²SCAN", "program": "dft", "known_error": "On metals of V to Ni other than oxides and halides in our tests, it told rightly whether a magnet has a net moment or is an antiferromagnet in 82 of 96, made strong magnets' net moments 14% too large on average, and gave moments to 13 of 22 that have no magnetic order. Its competing phases and elements may have used one too. Put on one zero, their energies agreed within 0.13 meV per atom in nine of ten, but about one magnetic run in fifty ended in another state."}, "notes": ["The moments are spins alone, and a site's is that within a sphere whose radius is about 0.4 of its atom's shortest bond.", "A label such as Pt1 counts that element's sites, in the structure's order.", "The values with spin–orbit coupling rest on a further run, with no atom moved and the spins started along c. All the others leave it out.", "Moments that are too large can reverse the polarisation's sign, as they do in iron.", "In our tests r²SCAN made most magnetic metals' net moments too large, a few by over half. A weak moment can be several times too large, and even a large one may not be real."], "caution": "Some of these results are doubtful; see the notes after them.", "values": {"magnetic_order": "ferromagnetic", "kind_of_order_is_decided_in_this_method": true, "net_moment_μB_per_formula_unit": 1.51, "magnetisation_T": 0.42, "site_moments_μB": {"Ni": 1.01, "Pt1": 0.35, "Pt2": 0.24}, "spin_polarisation_at_fermi_level_percent": -48, "with_spin_orbit": {"sizes_of_spin_moments_μB": {"Ni": 0.97, "Pt": {"from": 0.21, "to": 0.32}}, "net_spin_moment_μB_per_formula_unit": 1.41}, "without_it_on_the_same_k_points": {"sizes_of_spin_moments_μB": {"Ni": 1.02, "Pt": {"from": 0.23, "to": 0.35}}, "net_spin_moment_μB_per_formula_unit": 1.51}, "list_of_orders": [{"order": "parallel spins", "energy_meV_per_magnetic_atom": 0}, {"order": "spins opposed in none of the Ni–Ni pairs at 2.71 Å, none at 3.72 Å and all at 4.75 Å", "energy_meV_per_magnetic_atom": 30}, {"order": "spins opposed in all of the Ni–Ni pairs at 2.71 Å, none at 3.72 Å and none at 4.75 Å", "energy_meV_per_magnetic_atom": 41}, {"order": "spins opposed in none of the Ni–Ni pairs at 2.71 Å, all at 3.72 Å and half at 4.75 Å", "energy_meV_per_magnetic_atom": 45}]}, "structure": {"cell": {"a": 3.718, "b": 11.616, "c": 3.877}, "sites": [["Ni", "4c", 0, 0.0816, 0.25], ["Pt", "4c", 0, 0.4218, 0.25], ["Pt", "4c", 0, 0.7432, 0.25]], "relaxed_in": "r²SCAN", "starting_structure": "a calculated one from the Alexandria database"}, "ground_state": {"method": "r²SCAN", "program": "dft", "energy_above_hull_meV_per_atom": 28}, "notes_on_the_results": {"notes": ["By their coarse meshes of k-points, the list's energies can be several meV off.", "The polarisation is averaged over about 0.1 eV, and is negative since it favours the minority spin.", "The crystal lies 28 meV per atom above another structure of this formula, one from Alexandria in space group I4/mmm.", "This is the lowest state found from 11 collinear starts. The list's distances and energies, per Ni, are from rougher runs with fewer k-points, on the structure relaxed from parallel spins. With the two compared states relaxed and with the full k-points, the best other state lies 30 meV per Ni higher. The list leaves out further states, from +49 up."]}}